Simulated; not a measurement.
{"formula": "Sr2RhPd3As4", "space_group": "P-4m2", "property": "Bader charges", "method": {"name": "r²SCAN, with Bader's analysis of the density", "program": "our DFT code", "known_error": "In our tests on over 100 crystals, our DFT code's and VASP's mean charges of an element differed by 0.01 e in the median, and by about 0.3 e at most, in perchlorates, where our DFT code's match a calculation with all the electrons."}, "notes": ["Sites are numbered by element in the order of the structure's list, and are given only where an element's atoms differ by 0.05 e or more.", "A Bader charge is not an oxidation state: in a salt it's usually smaller, and in an alloy it also counts how the atoms share the space.", "Our own script averages the atoms' charges, and gives any maximum of the density on a bond between two like atoms of a non-metal or metalloid to those atoms.", "Electrons between the atoms, as in an electride, count as an atom's unless the density has a maximum there."], "structure": {"cell": {"a": 4.432, "c": 10.047}, "sites": [["Sr", "2g", 0, 0.5, 0.2537], ["Rh", "1a", 0, 0, 0], ["Pd", "1b", 0.5, 0.5, 0], ["Pd", "2g", 0, 0.5, 0.6241], ["As", "1c", 0.5, 0.5, 0.5], ["As", "1d", 0, 0, 0.5], ["As", "2g", 0, 0.5, 0.8763]], "relaxed_in": "r²SCAN", "starting_structure": "a calculated one from the Alexandria database"}, "values": {"mean_charges_e": {"Sr": 1.43, "Rh": -0.35, "Pd": -0.4, "As": -0.32}, "charges_of_unlike_sites_e": {"Pd1": -0.32, "Pd2": -0.45, "As1": -0.27, "As2": -0.29, "As3": -0.37}, "mean_basin_volumes_Å3": {"Sr": 18.0, "Rh": 20.1, "Pd": 19.8, "As": 20.4}}, "ground_state": {"method": "r²SCAN", "program": "our DFT code", "energy_above_hull_meV_per_atom": 55, "magnetic_order": "none"}, "run_times": {"this_property": ["Our DFT code, r²SCAN single point with Bader charges (10 atoms, 432 k-points): 44 s on 4 vCPUs (AMD EPYC)."]}}